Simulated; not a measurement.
{"formula": "CrPd3", "space_group": "I4/mmm", "property": "electric field gradients and quadrupole couplings", "method": {"name": "r²SCAN", "program": "dft", "known_error": "In our tests on 74 crystals, none a known magnet or with a U, 83 quadrupole couplings lay typically 10% from the measured ones, but small ones can be far off, and in four salts with nearly degenerate d orbitals Fe's Mössbauer splittings were mostly 1.6 to 3 times too large."}, "notes": ["The gradients are those of the magnetic state, whose order, uneven filling of the orbitals or slight distortion can give a site a gradient or an asymmetry that the structure's symmetry forbids.", "The remaining notes are on the crystal's structure and ground state.", "r²SCAN puts the magnetic metals Cr, Fe and Co too low in energy beside many of their compounds, so one that has been made can seem unstable, most of all where that element is among its competing phases.", "r²SCAN can give a metal moments that are too large, or that the real one lacks, and can choose the wrong order."], "caution": "Some of these results are doubtful; see the notes after them.", "structure": {"cell": {"a": 3.887, "c": 15.626}, "sites": [["Cr", "4e", 0, 0, 0.1252], ["Pd", "4c", 0, 0.5, 0], ["Pd", "4d", 0, 0.5, 0.25], ["Pd", "4e", 0, 0, 0.3752]], "relaxed_in": "r²SCAN", "starting_structure": "a guess, made by putting other elements into another crystal's structure, and relaxing or resizing it with learned potentials"}, "values": {"sites": null}, "ground_state": {"method": "r²SCAN", "program": "dft", "energy_above_hull_meV_per_atom": 7, "magnetic_order": "antiferromagnetic"}, "notes_on_the_results": {"notes": ["The gradients are for atoms at rest. Vzz is the tensor's principal value of largest size, in 10²¹ V/m², and η its asymmetry. C_Q is the size of eQVzz/h, for ⁵³Cr, which has spin 3/2 and Q = −150 mb (Stone, IAEA, INDC(NDS)-0833, 2021). A site's number counts its element's sites in the structure's order. None is given as a value, since a gradient at Cr didn't settle.", "The gradient at Cr didn't settle, since its Vzz of about −0.42 changes by 0.12 on a coarser mesh of k-points.", "Vzz at other sites: Pd1 −3.92, Pd2 +1.55, Pd3 −4.80.", "At another element's site that isn't called unsure, a coarser mesh of k-points may change the gradient by up to a quarter, or by 0.04 × 10²¹ V/m² where it is small.", "The remaining notes are on the crystal's structure and ground state.", "The crystal lies 7 meV per atom above another structure of this formula, one from the Materials Project in space group Pm-3m."]}, "run_times": {"this_property": ["r²SCAN single point with electric field gradients, 2 runs (16 atoms, spin-polarised): 47 s (400 k-points) and 97 s (768 k-points) on 16 vCPUs (AMD EPYC)."]}}